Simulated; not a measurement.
{"formula": "C18H15ClN2O2", "space_group": "P-1", "property": "refractive index and optical absorption", "method": {"name": "r²SCAN+rVV10 by independent particles, moved to HSE06's gap, without excitons, local fields, phonons or spin–orbit coupling", "program": "dft", "known_error": "In our tests on three crystals of molecules or rare-gas atoms the refractive index was 6 to 9% too high, partly because their relaxed cells are denser than the measured ones."}, "notes": ["Local fields, which are strong in a molecule or a molecular ion, would lower the index most along its bonds, and can halve the birefringence, though they hardly changed a carbonate's.", "The onsets rest on HSE06's gap, which is too narrow in such crystals, and leave out excitons, which lower a real edge and so take back much of that error, or reverse it. In our two tests, that gap lay 0.3 and 0.4 eV above the measured edge of absorption.", "Coordinates of k are in the reciprocal axes of the conventional cell.", "The remaining notes are on the crystal's structure and ground state.", "In a crystal of molecules, the gap in r²SCAN+rVV10 was typically 35 to 45% narrower than by G₀W₀ in our tests."], "structure": {"cell": {"a": 8.586, "b": 9.1, "c": 9.711, "alpha": 86.42, "beta": 72.4, "gamma": 88.18}, "sites": [["C", "2i", -0.0089, 0.2491, 0.0377], ["C", "2i", 0.0215, 0.653, 0.8426], ["C", "2i", 0.054, 0.5603, 0.2581], ["C", "2i", 0.0821, 0.4556, 0.6223], ["C", "2i", 0.089, 0.4602, 0.1489], ["C", "2i", 0.1589, 0.669, 0.721], ["C", "2i", 0.1664, 0.125, 0.8276], ["C", "2i", 0.1855, 0.5739, 0.6104], ["C", "2i", 0.1845, 0.986, 0.3468], ["C", "2i", 0.1964, 0.0399, 0.2074], ["C", "2i", 0.259, 0.0596, 0.431], ["C", "2i", 0.2809, 0.1695, 0.151], ["C", "2i", 0.2944, 0.2226, 0.9962], ["C", "2i", 0.3423, 0.3852, 0.9617], ["C", "2i", 0.3466, 0.1867, 0.3741], ["C", "2i", 0.3499, 0.1359, 0.7564], ["C", "2i", 0.3573, 0.2423, 0.2344], ["C", "2i", 0.4147, 0.1267, 0.8863], ["H", "2i", 0.107, 0.3796, 0.5364], ["H", "2i", 0.0925, 0.1754, 0.7634], ["H", "2i", 0.1384, 0.6492, 0.2484], ["H", "2i", 0.1177, 0.8858, 0.3906], ["H", "2i", 0.1299, 0.0106, 0.8576], ["H", "2i", 0.1425, 0.9796, 0.1406], ["H", "2i", 0.2439, 0.7562, 0.7156], ["H", "2i", 0.249, 0.0167, 0.5399], ["H", "2i", 0.2654, 0.592, 0.0126], ["H", "2i", 0.3797, 0.2417, 0.6959], ["H", "2i", 0.3998, 0.0481, 0.6836], ["H", "2i", 0.4062, 0.2446, 0.4382], ["H", "2i", 0.4075, 0.0134, 0.9316], ["H", "2i", 0.4235, 0.3435, 0.193], ["H", "2i", 0.4609, 0.8347, 0.1371], ["O", "2i", 0.1336, 0.7896, 0.9894], ["O", "2i", 0.4701, 0.4243, 0.8725], ["N", "2i", 0.141, 0.2057, 0.959], ["N", "2i", 0.2305, 0.485, 0.0332], ["Cl", "2i", 0.3441, 0.6027, 0.4518]], "relaxed_in": "r²SCAN+rVV10", "starting_structure": "a measured one from the Crystallography Open Database"}, "values": {"refractive_index_at_long_wavelengths": 1.8, "electronic_permittivity": 3.23, "refractive_index_at_589_nm": 1.85, "refractive_index_at_589_nm_by_polarisation": {"at 48° from b": 1.66, "at 43° from b": 1.88, "at 52° from c": 1.98}, "birefringence_at_long_wavelengths": 0.277, "birefringence_at_589_nm": 0.318, "abbe_number": 21, "onset_of_direct_absorption_at_1_per_μm_eV": 4.08, "onset_above_band_gap_eV": 0.02, "onset_of_direct_absorption_at_10_per_μm_eV": 4.12, "direct_absorption_at_589_nm_per_μm": 0, "efficiency_of_an_ideal_solar_cell_0.5_μm_thick_by_direct_absorption_percent": 0.0}, "ground_state": {"method": "r²SCAN+rVV10", "program": "dft", "energy_above_hull_meV_per_atom": 215, "magnetic_order": "none"}, "notes_on_the_results": {"notes": ["Every transition is moved up by 0.77 eV, which makes the least direct gap 4.08 eV, as in HSE06. That is also its band gap, to within 0.02 eV.", "The transition across r²SCAN+rVV10's least direct gap, at the zone-boundary point k = (0, 0, 0.5), is weak: its Kane energy 2|p|²/m is 0.64 eV, as a mean over polarisations. The first transition at that point whose mean Kane energy is 1 eV or more lies 0.65 eV higher. But absorption is strong just above that gap, so the transition across the least direct gap doesn't describe the edge.", "Some polarisation reaches 1 per μm at 4.08 eV, and at 4.65 eV all of them do, a spread of 0.57 eV. The first polarisation lies at 42° from a and the last at 43° from c, 82° apart.", "Up to 11 eV, the mean ε₂, smoothed by 0.1 eV, has 5 peaks, of which the lowest in energy and the most prominent are 1.2 at 4.2 eV, 2.9 at 5.2 eV, 4.6 at 6.1 eV and 1.1 at 7.4 eV.", "The remaining notes are on the crystal's structure and ground state.", "Its volume ends 7% smaller than in the measured structure from which it began. The calculation leaves out thermal and zero-point expansion."]}, "run_times": {"this_property": ["HSE06 single point with band energies (76 atoms, 8 k-points, bands at 5 k-points): 79 s on 32 vCPUs (Intel Xeon).", "r²SCAN+rVV10 single point with independent-particle optics (76 atoms, 24 k-points, 294 bands, k·p interpolation between the k-points): 75 s on 16 vCPUs (Intel Xeon).", "r²SCAN+rVV10 single point with independent-particle optics (76 atoms, 24 k-points, 1 k-point for the optics, 105 empty bands): 54 s on 16 vCPUs (Intel Xeon).", "Together these used 77 vCPU-minutes."]}}